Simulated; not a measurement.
{"formula": "AgCuGa2Te2Se2", "space_group": "C2", "property": "Bader charges", "method": {"name": "r²SCAN+rVV10, with Bader's analysis of the density", "program": "our DFT code", "known_error": "In our tests on over 100 crystals, our DFT code's and VASP's mean charges of an element differed by 0.01 e in the median, and by about 0.3 e at most, in perchlorates, where our DFT code's match a calculation with all the electrons."}, "notes": ["A Bader charge is not an oxidation state: in a salt it's usually smaller, and in an alloy it also counts how the atoms share the space.", "Our own script averages the atoms' charges, and gives any maximum of the density on a bond between two like atoms of a non-metal or metalloid to those atoms.", "The values leave out spin–orbit coupling.", "The remaining notes are on the crystal's structure and ground state.", "r²SCAN+rVV10 puts Cu's and Ag's filled d levels too high, so such a compound's gap is typically 0.6 to 1.1 eV too narrow, and can close.", "With spin–orbit coupling a gap in r²SCAN+rVV10 is usually too narrow, so it needn't be nearer the real one than the gap without."], "structure": {"cell": {"a": 8.38, "b": 11.56, "c": 5.911, "beta": 134.21}, "sites": [["Ag", "2a", 0, 0, 0], ["Cu", "2b", 0, 0.7792, 0.5], ["Ga", "2a", 0, 0.5096, 0], ["Ga", "2b", 0, 0.2717, 0.5], ["Te", "4c", 0.2378, 0.6477, 0.9853], ["Se", "4c", 0.2315, 0.3855, 0.466]], "relaxed_in": "r²SCAN+rVV10", "starting_structure": "a calculated one from the Materials Project"}, "values": {"mean_charges_e": {"Ag": 0.22, "Cu": 0.34, "Ga": 0.88, "Te": -0.43, "Se": -0.73}, "mean_basin_volumes_Å3": {"Ag": 23.4, "Cu": 16.3, "Ga": 16.4, "Te": 36.4, "Se": 30.0}}, "ground_state": {"method": "r²SCAN+rVV10", "program": "our DFT code", "energy_above_hull_meV_per_atom": 34, "magnetic_order": "none"}, "run_times": {"this_property": ["Our DFT code, r²SCAN+rVV10 single point with Bader charges (8 atoms, 200 k-points): 48 s on 4 vCPUs (AMD EPYC)."]}}